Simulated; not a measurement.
{"formula": "Ca3ScGa4", "space_group": "P4/mmm", "property": "relaxed structure and formation energy", "method": {"name": "r²SCAN", "program": "dft", "known_error": "On alloys and other crystals with few anions or none in our tests, it missed measured formation enthalpies by 0.05 eV per atom and volumes by 1.5% on average. Its competing phases and elements may have used any of our builds. Put on one zero, their energies agreed within 0.13 meV per atom in nine of ten, but about one magnetic run in fifty ended in another state."}, "notes": ["A learned potential took the relaxation's first steps, and DFT finished it. No distortion of lower symmetry was looked for, except any that an order of spins or orbitals brings, so the crystal may be unstable against one.", "The hull is built from a list of measured and predicted phases of these elements, in the same method. Most of those were relaxed by a learned potential and then loosely by DFT, which in a few left the potential's cell as it was.", "In our tests the cohesive energies of 22 transition metals missed by 0.4 eV per atom on average, and a compound carries its elements' errors in proportion.", "The states at the Fermi level are averaged over about 0.1 eV.", "A label such as Ca1 counts that element's sites, in the structure's order.", "The formation energy is relative to fcc Ca, hcp Sc (ferromagnetic in r²SCAN, unlike the real metal; the moments lower that metal by about 40 meV per Sc atom) and α-Ga.", "Our list of phases has no other structure of this formula, so none was compared."], "values": {"formation_energy_eV_per_atom": -0.516, "energy_above_hull_meV_per_atom": 55, "cohesive_energy_eV_per_atom": 3.22, "band_gap_eV": 0.0, "states_at_fermi_level_per_eV_per_atom": 0.47, "unenhanced_sommerfeld_coefficient_mJ_per_K2_per_mol_of_atoms": 1.1, "density_g_per_cm3": 4.06, "volume_Å3_per_atom": 22.69, "magnetic_order": "none", "dimensions_of_bonding": 3, "is_polar": false, "nearest_neighbours_Å": {"Sc–Ga": 2.91, "Ca–Ga": 3.13}, "neighbours": {"Ca1": "8 Ga at 3.14 Å and 4 Ca at 3.55 Å", "Ca2": "8 Ga (4 at 3.13 and 4 at 3.19 Å), 1 Sc at 3.44 Å and 4 Ca at 3.55 Å", "Sc": "8 Ga at 2.91 Å, 2 Ca at 3.44 Å and 4 Sc at 3.55 Å", "Ga1": "8 Ca (4 at 3.13 and 4 at 3.14 Å)", "Ga2": "4 Sc at 2.91 Å, 1 Ga at 2.94 Å and 4 Ca at 3.19 Å"}, "lowest_mixture_of_other_formulas": [{"formula": "CaGa", "space_group": "Cmcm", "share_of_atoms": 0.75, "formation_energy_eV_per_atom": -0.534, "structure_is_from": "the Materials Project"}, {"formula": "ScGa", "space_group": "Cmcm", "share_of_atoms": 0.25, "formation_energy_eV_per_atom": -0.683, "structure_is_from": "the Materials Project"}], "energy_above_that_mixture_meV_per_atom": 55}, "structure": {"cell": {"a": 3.545, "c": 14.446}, "sites": [["Ca", "1a", 0, 0, 0], ["Ca", "2g", 0, 0, 0.2617], ["Sc", "1b", 0, 0, 0.5], ["Ga", "2h", 0.5, 0.5, 0.1313], ["Ga", "2h", 0.5, 0.5, 0.3981]], "relaxed_in": "r²SCAN", "before_relaxation": {"source": "a calculated one from the Alexandria database", "space_group": "P4/mmm", "cell": {"a": 3.557, "c": 14.602}, "sites": [["Ca", "1a", 0, 0, 0], ["Ca", "2g", 0, 0, 0.2602], ["Sc", "1b", 0, 0, 0.5], ["Ga", "2h", 0.5, 0.5, 0.1303], ["Ga", "2h", 0.5, 0.5, 0.3955]]}}, "notes_on_the_results": {"notes": ["No lower state came from starting with parallel or opposed spins."]}, "run_times": {"relaxation_and_ground_state": ["The learned potential PET-MAD, first guess at the structure, which DFT may not use (8 atoms): 11 s on 4 vCPUs (Intel Xeon).", "r²SCAN single point, 10 runs: from 7 s (8 atoms, 196 k-points, light settings) to 20 s (16 atoms, 98 k-points, spin-polarised, light settings) on 4 vCPUs (AMD EPYC), summing to 1.9 min.", "r²SCAN single point (16 atoms, 128 k-points, spin-polarised, light settings): 11 s on 16 vCPUs (AMD EPYC).", "r²SCAN relaxation (8 atoms, 256 k-points, 6 steps): 25 s on 4 vCPUs (AMD EPYC).", "r²SCAN single point with band energies (8 atoms, 256 k-points, bands at 141 k-points): 9 s on 16 vCPUs (AMD EPYC).", "Together these used 15 vCPU-minutes."]}}